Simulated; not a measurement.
{"formula": "La6BiAs4", "space_group": "Cmcm", "property": "Bader charges", "method": {"name": "r²SCAN+rVV10, with Bader's analysis of the density", "program": "our DFT code", "known_error": "In our tests on over 100 crystals, our DFT code's and VASP's mean charges of an element differed by 0.01 e in the median, and by about 0.3 e at most, in perchlorates, where our DFT code's match a calculation with all the electrons."}, "notes": ["Sites are numbered by element in the order of the structure's list, and are given only where an element's atoms differ by 0.05 e or more.", "A Bader charge is not an oxidation state: in a salt it's usually smaller, and in an alloy it also counts how the atoms share the space.", "Our own script averages the atoms' charges, and gives any maximum of the density on a bond between two like atoms of a non-metal or metalloid to those atoms.", "Electrons between the atoms, as in an electride, count as an atom's unless the density has a maximum there.", "The values leave out spin–orbit coupling.", "The remaining notes are on the crystal's structure and ground state.", "r²SCAN+rVV10 can give a metal moments that are too large, or that the real one lacks, and can choose the wrong order."], "caution": "The crystal's structure or ground state is in some doubt; see the notes after the results.", "values": {"mean_charges_e": {"La": 1.47, "Bi": -1.71, "As": -1.78}, "charges_of_unlike_sites_e": {"La1": 1.6, "La2": 1.32, "La3": 1.58, "La4": 1.37}, "mean_basin_volumes_Å3": {"La": 26.1, "Bi": 49.9, "As": 35.6}}, "structure": {"cell": {"a": 4.4, "b": 14.317, "c": 22.134}, "sites": [["La", "4a", 0, 0, 0], ["La", "4c", 0, 0.1666, 0.25], ["La", "8f", 0, 0.273, 0.5816], ["La", "8f", 0, 0.458, 0.1597], ["Bi", "4c", 0, 0.837, 0.25], ["As", "8f", 0, 0.0914, 0.1254], ["As", "8f", 0, 0.3623, 0.0418]], "relaxed_in": "r²SCAN+rVV10", "starting_structure": "a calculated one from the Alexandria database"}, "ground_state": {"method": "r²SCAN+rVV10", "program": "our DFT code", "energy_above_hull_meV_per_atom": 0, "magnetic_order": "ferromagnetic", "kind_of_order_is_decided_in_this_method": false}, "notes_on_the_results": {"notes": ["The remaining notes are on the crystal's structure and ground state.", "The magnetic order is undecided, since a rougher run with opposed spins, which are slight within the atomic spheres, ended near or below parallel spins and wasn't followed up."]}, "run_times": {"this_property": ["Our DFT code, r²SCAN+rVV10 single point with Bader charges (22 atoms, 160 k-points, spin-polarised): 98 s on 16 vCPUs (AMD EPYC)."]}}